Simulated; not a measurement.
{"formula": "Ni3B", "space_group": "P2_1/m", "property": "electric field gradients and quadrupole couplings", "method": {"name": "r²SCAN", "program": "our DFT code", "known_error": "In our tests on 74 crystals, 83 quadrupole couplings of various elements lay typically 10% from the measured ones, and within 25% four times in five, though small ones can be far off."}, "notes": ["The gradients are for atoms at rest. Vzz is the tensor's principal value of largest size. A coupling is the size of eQVzz/h, for the isotope's tabulated quadrupole moment Q (Stone, IAEA, INDC(NDS)-0833, 2021). A site's number counts its element's sites in the structure's order."], "caution": "Some of these results are doubtful; see the notes after them.", "structure": {"cell": {"a": 4.859, "b": 2.675, "c": 5.844, "beta": 101.23}, "sites": [["Ni", "2e", 0.0789, 0.25, 0.3372], ["Ni", "2e", 0.2591, 0.25, 0.9593], ["Ni", "2e", 0.5997, 0.25, 0.3611], ["B", "2e", 0.6815, 0.25, 0.7812]], "relaxed_in": "r²SCAN", "starting_structure": "a calculated one from the Alexandria database"}, "values": {"sites": {"Ni1": {"Vzz_1e21_V_per_m2": -1.4, "asymmetry": 0.85, "isotope": "61Ni", "quadrupole_coupling_size_MHz": 5.5, "highest_NQR_line_MHz": 3.06}, "Ni2": {"Vzz_1e21_V_per_m2": 0.83, "asymmetry": 0.9, "isotope": "61Ni", "quadrupole_coupling_size_MHz": 3.27, "highest_NQR_line_MHz": 1.84}, "Ni3": {"Vzz_1e21_V_per_m2": -1.7, "asymmetry": 0.74, "isotope": "61Ni", "quadrupole_coupling_size_MHz": 6.65, "highest_NQR_line_MHz": 3.62}, "B": {"Vzz_1e21_V_per_m2": -0.35, "asymmetry": 0.24, "Vzz_axis": "along b", "isotope": "11B", "quadrupole_coupling_size_MHz": 0.342, "highest_NQR_line_MHz": 0.173}}}, "ground_state": {"method": "r²SCAN", "program": "our DFT code", "energy_above_hull_meV_per_atom": 87, "magnetic_order": "none"}, "notes_on_the_results": {"notes": ["By Löwdin's projections, B's p orbital along the axis of Vzz holds 0.92 electrons, and the two across it 0.95 each on average. These counts move charge from anions to cations, so they compare only between sites with like neighbours, and to about 0.03 electron. In our tests an imbalance of under 0.2 electron followed the gradient poorly.", "The gradient at Ni1, Ni2 and Ni3 is less sure than the known error says. In our repeats of gradients over 0.3 × 10²¹ V/m² that passed our other checks, our DFT code's and VASP's sizes differed by over a quarter at 17 of 48 sites of Ni and 12 of 44 of Ir, against 4% of all others.", "At Ni1, Ni2 and Ni3, a coarser mesh of k-points may change the gradient by up to a quarter, or by 0.04 × 10²¹ V/m² where it is small.", "Where the asymmetry is near 1, Vzz's sign and axis say little.", "The remaining notes are on the crystal's structure and ground state.", "The crystal lies 87 meV per atom above another structure of this formula, a measured one (COD 8102955) in space group Pnma."]}, "run_times": {"this_property": ["Our DFT code, r²SCAN single point with electric field gradients, 2 runs (8 atoms): 21 s (2,464 k-points) and 47 s (4,998 k-points) on 16 vCPUs (AMD EPYC).", "Our DFT code, r²SCAN single point (8 atoms, 1,200 k-points): 15 s on 16 vCPUs (AMD EPYC).", "Together these used 22 vCPU-minutes."]}}